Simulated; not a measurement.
{"material": "amorphous SiO₂/largely crystalline HfO₂ with an oxide layer of 50% Ce and 50% Nb", "family": "dipole layers between amorphous silica and largely crystalline hafnia", "design": {"dopant": "Nb", "codopant": "Ce", "share": 50}, "added_cations_1e14_per_cm2": {"Ce": 3.63, "Nb": 3.63}, "method": "Learned potentials made this structure. NEP89 quenched the two films, and PET-MAD relaxed them, and then, with every mass set to 25 u, melted the middle of the stack at 5000 K, held it at 3200 K for 4.5 ps, cooled it to 1400 K in 9 ps and then to 100 K, and relaxed it. r²SCAN at 500 eV (PAW, Γ point, dipole correction) then relaxed it for up to 12 steps, towards 0.12 eV/Å. Atoms tagged 0 stayed where the potentials put them, and those tagged 2 moved as one body. The undoped stacks' and crystalline oxides' values were calculated beforehand in the DFT code, with the same PAW files. A threshold shift is the vacuum step of a blank, which is the same stack with a layer of HfO₂, less this stack's.", "check_against_measurements": "This method missed its check: for six elements, differences between mean shifts were 0.32 V off, where 0.25 was allowed and predicting no change gives 0.44. That supports a large change's direction, and not its size. The other quantities are unchecked. No measured shift was compared for Ce. No measured shift was compared for Nb.", "limits": "There is no silicon channel, gate metal or fixed charge, and the layer was put at the interface by hand. The potentials have no explicit long-range electrostatics. PET-MAD's energies favour large dipoles more than r²SCAN's do, so it probably exaggerates differences between layers. The slab's free faces can set its gap. The melt's height is fixed by an assumed volume for each oxide, which the added thickness mostly repeats.", "note": "This is one small glass. Its step scatters from glass to glass by 0.6 to 1.2 V, depending on the layer, so only the mean of many is a prediction. A state's shares are as the DFT code divides it among the atoms, and another division would give other shares.", "zero_of_the_shifts": "The blank only adds HfO₂ to HfO₂, which should shift nothing, yet its vacuum step lies 0.26 ± 0.05 V from that of the stack with no layer, for an unknown cause. So the zero of these shifts is unsure by about that much, and those from the blank were mostly more negative than the measured ones.", "threshold_shift_of_all_cells_V": {"mean": -0.477, "standard_error": 0.052, "cells": 123, "mean_from_the_stack_with_no_layer": -0.204}, "r2SCAN": {"vacuum_step_hafnia_less_silica_eV": -1.149, "slab_gap_eV": 1.426, "highest_filled_state_shares": {"O": 0.94, "Si": 0.0, "Hf": 0.06, "Nb": 0.0, "Ce": 0.0}, "lowest_empty_state_shares": {"O": 0.03, "Si": 0.0, "Hf": 0.0, "Nb": 0.0, "Ce": 0.97}, "threshold_shift_V": -0.41, "largest_force_left_eV_per_angstrom": 0.2, "dopants": {"Ce": {"effective_coordination_number": 5.07, "oxygen_bond_angstrom": 2.233, "share_of_its_oxygens_on_Si": 0.15, "share_of_its_oxygens_on_Hf": 0.5}, "Nb": {"effective_coordination_number": 4.93, "oxygen_bond_angstrom": 1.933, "share_of_its_oxygens_on_Si": 0.14, "share_of_its_oxygens_on_Hf": 0.59}}, "Si_O_Si_bridges": 45, "oxygens_on_one_Si": 6, "O_O_bonds": 0}, "structure_from_the_learned_potentials": {"cell_angstrom": [10.5, 10.5, 30.0], "elements": "O O Si O O O O Si Si O O Si O O O Si O O Si Si Si O O Si O O O Si O O Si Si O O O O O Si Si O O O Si Si O O Si O O Si O O O O O O O O O Si O Si Si O O O O Si Si O O Si O Hf O Hf O Hf Hf O O Hf Hf O O O O Hf O O O O O O O Hf O Hf O Hf O Hf O O Hf O O Hf O O O Hf O Hf O O O O O Hf O O O Hf O O O O Hf Hf O Hf Hf Hf O O O Hf O O O O O Hf O O Nb Nb Ce O O O Nb Ce O O O O O O O O O O O Ce O Ce O Nb", "tags": "01110100010100111001001000001100110001001010111011101010000110101111011111221112112122221122211211111212211122222222111112111212122112122221122211111111111111111111111111", "positions_angstrom": [[2.293, 9.936, 7.341], [7.733, 0.634, 10.152], [4.646, 7.326, 12.321], [2.694, 5.216, 10.951], [10.026, 10.475, 7.546], [6.18, 7.282, 12.896], [7.614, 9.796, 6.237], [3.198, 8.731, 6.747], [0.568, 2.601, 8.814], [4.648, 3.886, 14.759], [9.346, 1.275, 5.449], [3.302, 10.102, 13.057], [1.461, 1.271, 8.822], [9.196, 4.045, 5.581], [5.684, 2.647, 12.034], [6.152, 6.289, 9.964], [7.781, 9.207, 12.256], [6.15, 9.936, 8.393], [1.002, 10.329, 8.24], [6.71, 3.839, 11.7], [3.392, 6.002, 7.623], [3.493, 7.612, 7.899], [8.583, 4.953, 18.708], [0.441, 7.893, 5.946], [5.853, 1.203, 6.431], [0.282, 7.858, 7.588], [1.754, 5.787, 7.689], [6.083, 5.442, 6.888], [7.42, 7.138, 10.551], [5.049, 0.475, 10.613], [0.398, 6.431, 8.398], [9.341, 2.633, 6.37], [6.187, 4.752, 10.485], [3.604, 2.766, 10.531], [2.081, 8.043, 5.674], [0.166, 2.857, 7.272], [4.703, 9.292, 6.265], [2.99, 4.087, 9.836], [6.062, 10.117, 6.776], [10.09, 9.16, 5.365], [6.212, 4.932, 16.756], [6.029, 2.026, 8.892], [1.456, 6.225, 11.247], [9.2, 10.286, 6.141], [0.938, 9.467, 9.642], [1.485, 3.766, 9.361], [1.173, 9.13, 11.204], [9.614, 5.577, 7.803], [10.253, 8.969, 11.957], [4.49, 1.756, 11.459], [9.771, 2.335, 9.682], [6.267, 6.156, 8.331], [0.83, 5.697, 12.625], [4.55, 5.86, 6.422], [1.958, 10.18, 12.132], [10.116, 6.56, 5.434], [7.469, 5.895, 6.115], [5.995, 3.833, 6.892], [8.076, 2.392, 7.35], [6.245, 0.564, 9.545], [4.221, 8.891, 12.498], [9.087, 5.544, 6.226], [8.732, 1.773, 10.741], [3.85, 4.76, 8.592], [1.992, 7.738, 11.33], [8.788, 6.761, 12.774], [4.848, 6.98, 10.688], [7.559, 7.593, 12.124], [6.465, 2.39, 7.374], [8.068, 3.117, 11.265], [0.398, 6.334, 9.988], [9.163, 9.991, 12.567], [6.453, 4.715, 20.953], [7.936, 0.828, 20.555], [4.662, 0.56, 22.625], [8.154, 1.822, 24.204], [2.884, 9.935, 20.912], [1.13, 5.979, 20.558], [2.861, 3.266, 19.371], [6.4, 2.973, 24.633], [5.109, 7.222, 15.891], [6.442, 8.667, 19.316], [9.9, 4.407, 23.102], [9.992, 4.657, 20.899], [4.661, 5.81, 22.62], [9.907, 0.531, 24.578], [1.15, 0.565, 22.621], [4.656, 7.069, 24.201], [8.073, 7.405, 19.001], [9.976, 10.143, 20.959], [9.91, 8.222, 24.631], [8.157, 8.538, 22.818], [4.659, 8.536, 22.813], [6.293, 1.862, 20.376], [4.199, 4.772, 18.796], [4.655, 1.822, 24.204], [6.113, 10.363, 15.151], [4.797, 5.896, 20.469], [1.484, 3.033, 14.626], [8.117, 5.933, 20.504], [6.29, 9.896, 20.959], [1.152, 1.822, 24.203], [9.02, 2.228, 19.672], [1.151, 3.289, 22.812], [1.153, 7.073, 24.198], [2.957, 1.972, 20.952], [6.379, 7.216, 20.772], [1.265, 6.53, 17.169], [6.41, 0.532, 24.576], [4.654, 3.284, 22.809], [2.903, 5.78, 24.564], [9.907, 9.659, 23.105], [8.15, 5.815, 22.621], [2.902, 4.403, 23.099], [8.151, 3.288, 22.814], [1.145, 5.813, 22.618], [0.528, 5.971, 15.311], [2.802, 7.909, 17.279], [4.611, 9.668, 18.844], [6.641, 4.016, 14.888], [8.975, 0.478, 16.601], [2.904, 8.22, 24.63], [1.138, 4.916, 18.673], [4.615, 0.845, 20.348], [9.854, 7.236, 20.765], [6.405, 5.78, 24.577], [6.823, 8.896, 17.165], [6.404, 8.222, 24.635], [2.82, 8.64, 19.253], [6.41, 9.655, 23.107], [8.162, 0.564, 22.623], [1.251, 0.723, 20.522], [9.866, 8.621, 19.285], [6.403, 4.407, 23.104], [1.147, 9.875, 19.004], [9.902, 2.974, 24.631], [2.904, 0.53, 24.572], [8.156, 7.07, 24.205], [2.903, 2.971, 24.629], [2.822, 4.651, 20.965], [1.033, 2.366, 19.311], [1.156, 8.539, 22.807], [9.9, 5.781, 24.574], [2.907, 9.655, 23.104], [8.286, 5.345, 15.234], [9.457, 0.969, 11.938], [9.76, 5.587, 13.907], [7.875, 9.881, 15.665], [4.579, 9.283, 16.173], [3.736, 6.293, 13.175], [1.152, 7.393, 19.113], [3.169, 9.886, 14.659], [9.91, 3.586, 18.781], [9.844, 2.123, 15.053], [10.005, 7.608, 17.354], [9.982, 3.206, 17.015], [9.657, 3.824, 13.593], [3.126, 7.16, 20.563], [9.181, 10.399, 14.136], [8.372, 8.116, 15.236], [8.158, 9.885, 19.189], [7.759, 2.422, 15.014], [5.177, 7.03, 18.594], [2.901, 5.368, 16.445], [3.994, 1.837, 18.688], [7.956, 6.78, 16.826], [6.912, 4.648, 13.049], [2.744, 4.552, 14.177], [3.834, 1.123, 12.777], [4.628, 5.849, 17.117]]}, "structure_after_r2SCAN": {"cell_angstrom": [10.5, 10.5, 30.0], "elements": "O O Si O O O O Si Si O O Si O O O Si O O Si Si Si O O Si O O O Si O O Si Si O O O O O Si Si O O O Si Si O O Si O O Si O O O O O O O O O Si O Si Si O O O O Si Si O O Si O Hf O Hf O Hf Hf O O Hf Hf O O O O Hf O O O O O O O Hf O Hf O Hf O Hf O O Hf O O Hf O O O Hf O Hf O O O O O Hf O O O Hf O O O O Hf Hf O Hf Hf Hf O O O Hf O O O O O Hf O O Nb Nb Ce O O O Nb Ce O O O O O O O O O O O Ce O Ce O Nb", "tags": "01110100010100111001001000001100110001001010111011101010000110101111011111221112112122221122211211111212211122222222111112111212122112122221122211111111111111111111111111", "positions_angstrom": [[2.293, 9.936, 7.341], [7.819, 0.647, 10.068], [4.9, 7.405, 12.274], [2.798, 5.211, 10.928], [10.026, 10.475, 7.546], [6.442, 7.382, 12.813], [7.614, 9.796, 6.237], [3.198, 8.731, 6.747], [0.568, 2.601, 8.814], [4.965, 4.578, 15.423], [9.346, 1.275, 5.449], [3.515, 10.164, 12.936], [1.461, 1.271, 8.822], [9.196, 4.045, 5.581], [5.581, 2.941, 11.972], [6.369, 6.322, 9.947], [8.114, 9.285, 12.175], [6.15, 9.936, 8.393], [1.002, 10.329, 8.24], [6.87, 3.875, 11.8], [3.392, 6.002, 7.623], [3.493, 7.612, 7.899], [8.843, 5.582, 18.629], [0.441, 7.893, 5.946], [5.853, 1.203, 6.431], [0.282, 7.858, 7.588], [1.754, 5.787, 7.689], [6.083, 5.442, 6.888], [7.578, 7.324, 10.419], [5.192, 0.542, 10.687], [0.398, 6.431, 8.398], [9.341, 2.633, 6.37], [6.685, 4.839, 10.52], [3.58, 2.7, 10.449], [2.081, 8.043, 5.674], [0.166, 2.857, 7.272], [4.703, 9.292, 6.265], [3.0, 4.061, 9.813], [6.062, 10.117, 6.776], [10.09, 9.16, 5.365], [6.752, 5.381, 16.951], [6.029, 2.026, 8.892], [1.608, 6.273, 11.196], [9.2, 10.286, 6.141], [0.905, 9.463, 9.644], [1.487, 3.767, 9.367], [1.358, 9.171, 11.168], [9.614, 5.577, 7.803], [10.642, 9.031, 12.249], [4.558, 1.848, 11.434], [9.698, 2.551, 9.626], [6.267, 6.156, 8.331], [1.063, 5.827, 12.644], [4.55, 5.86, 6.422], [2.304, 10.273, 11.847], [10.116, 6.56, 5.434], [7.469, 5.895, 6.115], [5.995, 3.833, 6.892], [8.076, 2.392, 7.35], [6.307, 0.574, 9.536], [4.477, 8.965, 12.423], [9.087, 5.544, 6.226], [8.83, 1.747, 10.696], [3.85, 4.76, 8.592], [2.183, 7.774, 11.213], [8.994, 6.786, 12.594], [5.037, 6.93, 10.687], [7.797, 7.702, 12.002], [6.465, 2.39, 7.374], [8.108, 2.866, 11.582], [0.474, 6.348, 9.997], [9.46, 10.103, 12.538], [6.65, 5.299, 20.832], [8.078, 1.383, 20.453], [4.841, 1.152, 22.519], [8.333, 2.414, 24.098], [3.042, 10.496, 20.795], [1.33, 6.563, 20.453], [3.021, 3.799, 19.298], [6.579, 3.565, 24.526], [5.379, 7.504, 15.823], [6.593, 9.206, 19.197], [10.079, 4.999, 22.995], [10.194, 5.221, 20.803], [4.84, 6.401, 22.513], [10.086, 1.123, 24.472], [1.33, 1.157, 22.514], [4.835, 7.661, 24.095], [8.259, 7.991, 18.913], [10.142, 10.702, 20.843], [10.089, 8.814, 24.525], [8.336, 9.13, 22.711], [4.838, 9.128, 22.706], [6.449, 2.427, 20.251], [4.432, 5.219, 18.694], [4.834, 2.414, 24.098], [6.226, 10.691, 14.965], [4.992, 6.456, 20.325], [1.791, 3.365, 14.864], [8.29, 6.535, 20.418], [6.444, 10.46, 20.845], [1.331, 2.414, 24.096], [9.183, 2.827, 19.667], [1.33, 3.881, 22.705], [1.332, 7.664, 24.091], [3.137, 2.535, 20.873], [6.548, 7.799, 20.678], [1.455, 7.101, 17.08], [6.59, 1.123, 24.469], [4.833, 3.875, 22.703], [3.082, 6.372, 24.457], [10.086, 10.251, 22.998], [8.329, 6.407, 22.514], [3.082, 4.994, 22.992], [8.33, 3.88, 22.707], [1.324, 6.405, 22.511], [0.7, 6.38, 15.266], [2.901, 8.573, 17.123], [4.777, 10.173, 18.716], [6.992, 4.347, 15.114], [9.328, 0.701, 16.527], [3.083, 8.812, 24.523], [1.324, 5.474, 18.595], [4.787, 1.395, 20.24], [10.043, 7.817, 20.659], [6.584, 6.372, 24.471], [6.989, 9.401, 17.049], [6.583, 8.813, 24.528], [2.97, 9.23, 19.125], [6.589, 10.247, 23.0], [8.341, 1.156, 22.516], [1.414, 1.278, 20.425], [10.022, 9.207, 19.176], [6.582, 4.998, 22.997], [1.3, 10.46, 18.883], [10.081, 3.565, 24.525], [3.083, 1.122, 24.465], [8.335, 7.661, 24.099], [3.082, 3.563, 24.523], [3.01, 5.23, 20.854], [1.198, 2.914, 19.23], [1.335, 9.131, 22.701], [10.08, 6.373, 24.467], [3.086, 10.247, 22.998], [8.487, 5.775, 15.167], [9.83, 0.857, 11.581], [9.986, 5.814, 13.883], [8.005, 10.309, 15.524], [4.758, 9.552, 16.06], [3.974, 6.419, 13.161], [1.317, 7.97, 18.997], [3.272, 9.902, 14.514], [10.094, 4.166, 18.78], [10.099, 2.38, 15.261], [10.161, 8.151, 17.228], [10.113, 3.709, 17.004], [9.873, 4.013, 13.747], [3.319, 7.72, 20.39], [9.291, 10.83, 13.983], [8.428, 8.573, 15.067], [8.303, 10.454, 19.073], [7.937, 2.657, 15.299], [5.437, 7.454, 18.428], [3.048, 5.93, 16.423], [4.126, 2.357, 18.59], [8.141, 7.253, 16.791], [7.002, 4.65, 13.18], [2.922, 4.924, 14.363], [4.004, 1.219, 12.81], [4.953, 6.033, 16.964]]}, "run_times": ["melt and quench of 2 cells with the learned potential PET-MAD, 64 runs (170 atoms): 2,594 to 6,460 s each on 4 vCPUs (AMD EPYC, Intel Xeon).", "r²SCAN relaxation, 128 runs (170 atoms): 470 to 13,228 s each on 16 vCPUs (AMD EPYC, Intel Xeon).", "HSE06 single point, 4 runs (170 atoms): 803 to 1,091 s each on 16 vCPUs (AMD EPYC)."]}